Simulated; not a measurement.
{"formula": "Na2CaPuCl8", "space_group": "P2/m", "property": "magnetic ground state among collinear orders", "method": {"name": "r²SCAN+U (U = 1 eV on Pu)", "program": "dft", "known_error": "Our tests don't give its error for the magnetic order of a compound of Np or Pu, and it can choose the wrong order, or give one to a crystal that really has none."}, "notes": ["The moments are spins alone, and a site's is that within a sphere whose radius is about 0.4 of its atom's shortest bond.", "The values with spin–orbit coupling rest on a further run, with no atom moved and the spins started along c. All the others leave it out. A small change in an actinide's spin doesn't show that the coupling matters little.", "The moments on plutonium are the spins alone, without the orbital moment, which opposes the spin and is usually as large or larger. The real moments on plutonium, and their order, may be quite different, or they may vanish."], "caution": "Some of these results are doubtful; see the notes after them.", "values": {"magnetic_order": "ferromagnetic", "kind_of_order_is_decided_in_this_method": false, "net_moment_μB_per_formula_unit": 4.0, "magnetisation_T": 0.14, "site_moments_μB": {"Pu": 3.86}, "with_spin_orbit": {"sizes_of_spin_moments_μB": {"Pu": 3.68}, "net_spin_moment_μB_per_formula_unit": 3.86}, "without_it_on_the_same_k_points": {"sizes_of_spin_moments_μB": {"Pu": 3.86}, "net_spin_moment_μB_per_formula_unit": 4.0}, "list_of_orders": [{"order": "spins opposed in none of the Pu–Pu pairs at 6.25 Å, none at 6.52 Å and all at 8.35 Å", "energy_meV_per_magnetic_atom": -0.6}, {"order": "spins opposed in all of the Pu–Pu pairs at 6.25 Å, all at 6.52 Å and none at 8.35 Å", "energy_meV_per_magnetic_atom": -0.6}, {"order": "spins opposed in all of the Pu–Pu pairs at 6.25 Å, none at 6.52 Å and none at 8.35 Å", "energy_meV_per_magnetic_atom": -0.6}, {"order": "spins opposed in none of the Pu–Pu pairs at 6.25 Å, all at 6.52 Å and none at 8.35 Å", "energy_meV_per_magnetic_atom": -0.5}, {"order": "parallel spins", "energy_meV_per_magnetic_atom": 0}]}, "structure": {"cell": {"a": 6.252, "b": 8.347, "c": 6.52, "beta": 92.55}, "sites": [["Na", "2i", 0, 0.236, 0], ["Ca", "1g", 0.5, 0, 0.5], ["Pu", "1h", 0.5, 0.5, 0.5], ["Cl", "2m", 0.2294, 0, 0.1809], ["Cl", "2n", 0.2368, 0.5, 0.1807], ["Cl", "4o", 0.2815, 0.266, 0.6594]], "relaxed_in": "r²SCAN+U (U = 1 eV on Pu)", "starting_structure": "a calculated one from the Alexandria database"}, "ground_state": {"method": "r²SCAN+U", "program": "dft", "energy_above_hull_meV_per_atom": 34}, "notes_on_the_results": {"notes": ["By their coarse meshes of k-points, the list's energies can be several meV off.", "The lowest orders that were compared lie within 1 meV per magnetic atom of each other, so in this method the crystal would order only below about 10 K, if at all, unless other pairs of spins couple more strongly.", "The magnetic order is undecided, since the lowest states are too close to rank with confidence. One of them has opposed spins and no net moment, and the values are for another.", "This is the lowest state found from eight collinear starts. The list's distances and energies, per Pu, are from rougher runs with fewer k-points, on the structure relaxed from parallel spins. With the full k-points, and relaxed only where that promised a gain, the best other state lies within 0.1 meV per Pu of it. The list leaves out further states, from −0.5 up.", "An order of the f orbitals strains the crystal by up to 0.8% and shifts atoms by up to 0.04 Å, which is averaged out in the structure that is given.", "The electrons with a U may settle in several states, and this is the lowest that a search found in this cell. The orbitals with a U have less symmetry than the starting structure, and the atoms were free to follow."]}}